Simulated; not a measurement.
{"formula": "Tl2VF5", "space_group": "C2/c", "property": "effective masses", "method": {"name": "r²SCAN+U without spin–orbit coupling or phonons, as the bare bands' conductivity masses, averaged over each edge's carriers at 300 K", "program": "The DFT code and BoltzTraP2 26.3.1"}, "notes": ["A carrier's mass is the harmonic mean over directions.", "The distance to the next band is the least at one k-point, among the states within 0.1 eV of the edge.", "Spin–orbit coupling on its heavy atoms can change the masses markedly.", "The moments are held in their order, which a real crystal may have lost at 300 K. Another order, even of nearly the same energy, can halve or double a heavy mass.", "Values are capped at 50 mₑ. A heavier mass is only rough, and the interpolation's noise can make it far too light.", "These masses can depend strongly on the U, and with the same U two codes differed by a quarter in one of our tests. Real carriers in such a crystal may hop as small polarons, which are left out.", "Coordinates of k are in the reciprocal axes of the conventional cell.", "The remaining notes are on the crystal's structure and ground state.", "In our tests on five chlorides and bromides, the gap in r²SCAN with a U was up to 1.5 eV too narrow. We have tested no fluoride, whose gap may be several eV too narrow.", "r²SCAN+U can choose the wrong magnetic order, or give one to a crystal that really has none."], "caution": "Some of these results are doubtful; see the notes after them.", "values": {"electron_mass_mₑ": 19, "electron_masses_by_direction_mₑ": {"along b": 14, "along a": 15, "normal to the ab plane": "over 50"}, "electron_density_of_states_mass_mₑ": 18, "effective_density_of_conduction_states_at_300_K_per_cm3": 1.8e+21, "conduction_bottom_at": "near k = (0.48, 0.2, 0.04)", "distance_to_the_next_conduction_band_of_its_spin_eV": 0.7, "hole_mass_mₑ": 22, "hole_masses_by_direction_mₑ": {"at 13° from the normal to the bc plane": 13, "along b": 28, "at 13° from c": 40}, "hole_density_of_states_mass_mₑ": 16, "effective_density_of_valence_states_at_300_K_per_cm3": 1.6e+21, "valence_top_at": "zone-boundary point k = (0.5, 0.5, 0)", "distance_to_the_next_valence_band_of_its_spin_eV": 0.0}, "structure": {"cell": {"a": 13.578, "b": 6.074, "c": 7.737, "beta": 122.29}, "sites": [["Tl", "8f", 0.1636, 0.5038, 0.4767], ["V", "4a", 0, 0, 0], ["F", "4e", 0, 0.8931, 0.25], ["F", "8f", 0.0493, 0.2868, 0.1169], ["F", "8f", 0.1584, 0.097, 0.6235]], "relaxed_in": "r²SCAN+U (U = 1 eV on V)", "starting_structure": "a calculated one from the Alexandria database"}, "ground_state": {"method": "r²SCAN+U", "program": "dft", "energy_above_hull_meV_per_atom": 0, "magnetic_order": "antiferromagnetic"}, "notes_on_the_results": {"notes": ["The conduction band comes within 0.02 eV of its bottom at a point near k = (0.56, 0.27, 0) too.", "Electrons, whose edge lies at a point near k = (0.48, 0.2, 0.04): 13.6 mₑ along b, 14.9 along a and 52 normal to the ab plane, with a harmonic mean of 18.8. Their band comes within 0.02 eV of that edge at a point near k = (0.56, 0.27, 0). Their density-of-states mass, with all bands and valleys, is 17.5 mₑ. At the edge's own wavevector, the next band of its spin lies 1.14 eV higher. Among the states within 0.1 eV of the edge, that vertical distance falls to about 0.70 eV.", "The gap of these bands, 1.89 eV, is well under HSE06's, 3.56, but HSE06 can overstate the gaps of such compounds, so either may be the nearer."], "on_the_method": {"known_error": "We have no test on magnets or on bands as narrow as its electrons' and holes', whose masses depend strongly on the functional and the U, and whose real carriers often hop as small polarons."}}, "run_times": {"this_property": ["r²SCAN+U single point with band energies, 5 runs (16 atoms, 144 k-points, spin-polarised): from 19 s (bands at 1 k-point) to 75 s (bands at 320 k-points) on 16 vCPUs, summing to 4.1 min.", "BoltzTraP2, band interpolation and Boltzmann transport (16 atoms, 6 bands, 372 irreducible k-points): 4 s on 4 vCPUs (AMD EPYC).", "Together these used 65 vCPU-minutes."]}}